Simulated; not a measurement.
{"formula": "BeAl2O4", "space_group": "Pnma", "property": "the gap's shift by zero-point motion and by warming, and its slope", "method": {"name": "the gap with temperature, starting from the crystal as relaxed in r²SCAN", "program": "VASP 6.6.1; our DFT code; the learned potential PET-OMAD; the learned potential PET-MAD", "settings": {"functional": "r2SCAN"}, "run_in": "r²SCAN", "by_quantity": ["band gap: r²SCAN's gap plus its shift to 300 K, by r²SCAN's harmonic phonons, and in part a learned potential's expansion of a structure that it relaxed and DFT didn't", "slope of the gap with temperature, zero-point shift of the gap: r²SCAN's harmonic phonons, and in part a learned potential's expansion of a structure that it relaxed and DFT didn't"], "in_general": "Second-order perturbation theory (Allen, Heine and Cardona, non-adiabatic) shifts the ground state's band edges by PBEsol's or r²SCAN's harmonic phonons, corrected for long polar waves. Thermal expansion comes from a learned potential, which relaxes the crystal itself, and its effect from the ground state's method. Anharmonicity, spin–orbit coupling and excitons are omitted. PBE's zero-point shifts mostly lie within 25% of measured ones (Miglio and others, 2020), and slopes are usually too gentle. A run that names no functional takes r²SCAN where the tool allows that for the crystal, and otherwise PBEsol. In our tests on 15 crystals, r²SCAN's zero-point shifts were 40% over measured ones at the median. PBEsol's shifts are ABINIT's or Quantum ESPRESSO 7.5's, with our own pseudopotentials. r²SCAN's are VASP's, from displaced supercells. Our scripts join the sums and work out α, the expansion, supercells' force constants and, outside ABINIT, the longest waves."}, "caution": "Some of these results are doubtful; see the notes after them.", "structure": {"cell": {"a": 9.403, "b": 5.473, "c": 4.422}, "sites": [["Be", "4c", 0.0925, 0.25, 0.4328], ["Al", "4a", 0, 0, 0], ["Al", "4c", 0.2726, 0.25, 0.9949], ["O", "4c", 0.0903, 0.25, 0.7868], ["O", "4c", 0.4333, 0.25, 0.241], ["O", "8d", 0.1632, 0.0157, 0.2568]], "relaxed_in": "r²SCAN", "starting_structure": "a measured one from the Crystallography Open Database"}, "values": {"zero-point_shift_of_the_gap_with_r²SCAN's_phonons_in_meV": -840, "shift_of_the_gap_at_300_K_from_the_static_crystal's_with_r²SCAN's_phonons_in_meV": -928, "change_of_the_gap_with_temperature_near_300_K_with_r²SCAN's_phonons_in_meV/K": -0.719, "change_of_the_gap_with_temperature_near_300_K_at_a_fixed_lattice_with_r²SCAN's_phonons_in_meV/K": -0.497, "zero-point_shift_of_the_gap_at_a_fixed_lattice_with_r²SCAN's_phonons_in_meV": -704, "shift_of_the_gap_at_300_K_at_a_fixed_lattice_with_r²SCAN's_phonons_in_meV": -763, "band_gap_at_300_K_with_r²SCAN's_phonons_in_eV": 6.43, "Fröhlich_coupling_α_of_the_more_strongly_coupled_carrier_with_r²SCAN's_phonons": 3.7}, "notes_on_the_results": {"notes": ["The gap with temperature, by the non-adiabatic theory of Allen, Heine and Cardona in VASP, with r²SCAN's electrons and harmonic phonons in the ground state's own cell. Between the ground state's band edges this calculation has a gap of 7.37 eV.", "At a fixed lattice, zero-point motion moves the valence edge (at Γ) by +408 meV and the conduction edge (at Γ) by −296, and so the gap by −704. At 300 K these are +435, −328 and −763 meV.", "For comparison, the long-range field of polar phonons alone would bind a hole by 408 meV (α = 3.7, with ⟨√m⟩² = 2.3 electron masses), and an electron by 180 meV (α = 1.6, with ⟨√m⟩² = 0.44 electron masses). That is Fröhlich's αħω, with ε∞ = 3.0, ε₀ = 8.7 and a mean polar phonon of 110 meV. The Born charges and ε∞ are by perturbation theory in our DFT code, with r²SCAN.", "The phonons' mean energy is 67 meV. The atoms' root mean square displacements along one axis at 0 and 300 K are, in pm: Be 5.6 and 6.5; O 4.7 and 5.6; Al 4.1 and 5.3.", "The thermal expansion is by the quasi-harmonic approximation to first order, in the learned potential PET-OMAD, on a structure that the potential relaxed and DFT didn't. Put on the ground state's own cell, it changes the volume by +1.10% at 0 K and +1.33% at 300 K, by which temperature it has changed a by +0.41%, b by +0.52% and c by +0.41%. In r²SCAN that moves the gap by −136 and −165 meV, with a slope of −0.222 meV/K near 300 K. A second learned potential, PET-MAD, gives its own expansion, likewise of a structure that it relaxed, by which the gap in r²SCAN moves by −143 and −173 meV, with a slope of −0.231 meV/K. Such potentials' expansions are typically 10 to 20% off measurement, and they often err on which axis expands more.", "In all, the gap lies −840 meV from the static crystal's at 0 K, and −928 meV at 300 K. Near 300 K it changes by −0.719 meV/K: −0.497 by vibrations and −0.222 by expansion. With r²SCAN's static gap of 7.35 eV, that leaves 6.43 eV at 300 K.", "The phonons were calculated in one supercell, of 112 atoms and with one wave vector for its electrons, and interpolated to a mesh of 8×14×16, with a correction for longer polar waves. Halving that mesh moves the shifts at 0 and 300 K by 19 and 19 meV, and the slope by 0.02 meV/K. The sum's broadening, of 20 meV, makes the polar phonons' part of the slope a tenth or two too steep."], "on_the_method": {"caveats": ["A second learned potential, PET-MAD, gives its own expansion, likewise of a structure that it relaxed, by which the gap in r²SCAN moves by −143 and −173 meV, with a slope of −0.231 meV/K. Such potentials' expansions are typically 10 to 20% off measurement, and they often err on which axis expands more."]}}, "run_times": {"this_calculation": ["Our DFT code, r²SCAN single point (28 atoms, 48 k-points): 9 s on 4 vCPUs (AMD EPYC).", "Our DFT code, r²SCAN single point, 7 runs (28 atoms, 180 k-points): 3 to 7 s each on 16 vCPUs, summing to 38 s.", "Our DFT code, r²SCAN DFPT permittivity and Born charges with their ground state (28 atoms, 48 k-points): 3.1 min on 16 vCPUs (Intel Xeon).", "The learned potential PET-OMAD, relaxation, and quasi-harmonic phonons in supercells (28-atom unit cell): 8.2 min on 4 vCPUs (AMD EPYC).", "Our DFT code, r²SCAN single point with band energies, 7 runs (28 atoms, 48 k-points, bands at 36 k-points): 3 to 10 s each on 16 vCPUs, summing to 47 s.", "The learned potential PET-MAD, relaxation, and quasi-harmonic phonons in supercells (28-atom unit cell): 9.7 min on 4 vCPUs (AMD EPYC)."]}}